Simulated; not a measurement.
{"formula": "Rb2Sn2BiAs", "space_group": "P3m1", "property": "relaxed structure and formation energy", "method": {"name": "r²SCAN+rVV10", "program": "dft"}, "notes": ["A learned potential took the relaxation's first steps, and DFT finished it. No distortion of lower symmetry was looked for, except any that an order of spins or orbitals brings, so the crystal may be unstable against one.", "The hull is built from a list of measured and predicted phases of these elements, in the same method. Most of those were relaxed by a learned potential and then loosely by DFT, which in a few left the potential's cell as it was.", "Without spin–orbit coupling, which lowers free atoms of Tl, Pb, Bi and Po, the cohesive energy is too high.", "A label such as Rb1 counts that element's sites, in the structure's order.", "Our list of phases has no other structure of this formula, so none was compared.", "Without spin–orbit coupling, the gap in r²SCAN+rVV10 of a compound of Pb, Bi or Po can be far wider than the real one, as it is in PbTe and Bi₂Te₃.", "With spin–orbit coupling a gap in r²SCAN+rVV10 is usually too narrow, so it needn't be nearer the real one than the gap without."], "caution": "Some of these results are doubtful; see the notes after them.", "values": {"formation_energy_eV_per_atom": -0.397, "energy_above_hull_meV_per_atom": 24, "cohesive_energy_eV_per_atom": 2.76, "band_gap_eV": 0.22, "gap_is_direct": true, "least_direct_gap_eV": 0.22, "density_g_per_cm3": 5.25, "volume_Å3_per_atom": 36.5, "magnetic_order": "none", "formation_energy_with_spin_orbit_eV_per_atom": -0.391, "band_gap_with_spin_orbit_eV": 0.0, "states_at_fermi_level_with_spin_orbit_per_eV_per_atom": null, "dimensions_of_bonding": 3, "is_polar": true, "nearest_neighbours_Å": {"Sn–As": 2.8, "Sn–Bi": 2.93, "Rb–As": 3.45, "Rb–Bi": 3.67}, "neighbours": {"Rb1": "3 As at 3.45 Å and 3 Sn at 3.76 Å", "Rb2": "3 Bi at 3.67 Å, 3 Sn at 3.74 Å and 6 Rb at 4.35 Å", "Sn1": "3 As at 2.80 Å and 3 Rb at 3.74 Å", "Sn2": "3 Bi at 2.93 Å and 3 Rb at 3.76 Å", "Bi": "3 Sn at 2.93 Å and 3 Rb at 3.67 Å [1 more Rb at 4.32 Å]", "As": "3 Sn at 2.80 Å and 3 Rb at 3.45 Å [AsSn₃Rb₃ octahedron, angles 78 to 102°]"}, "lowest_mixture_of_other_formulas": [{"formula": "RbSnAs", "space_group": "P6_3mc", "share_of_atoms": 0.5, "formation_energy_eV_per_atom": -0.49, "structure_is_by_analogy": true}, {"formula": "RbSnBi", "space_group": "P6_3mc", "share_of_atoms": 0.5, "formation_energy_eV_per_atom": -0.352, "structure_is_from": "Alexandria"}], "energy_above_that_mixture_meV_per_atom": 24}, "structure": {"cell": {"a": 4.348, "c": 13.376}, "sites": [["Rb", "1a", 0, 0, 0], ["Rb", "1b", "1/3", "2/3", 0.4766], ["Sn", "1c", "2/3", "1/3", 0.2691], ["Sn", "1c", "2/3", "1/3", 0.7905], ["Bi", "1a", 0, 0, 0.6769], ["As", "1b", "1/3", "2/3", 0.1766]], "relaxed_in": "r²SCAN+rVV10", "before_relaxation": {"source": "a calculated one from the Open Quantum Materials Database", "space_group": "P3m1", "cell": {"a": 4.415, "c": 13.595}, "sites": [["Rb", "1a", 0, 0, 0], ["Rb", "1b", "1/3", "2/3", 0.4737], ["Sn", "1c", "2/3", "1/3", 0.2676], ["Sn", "1c", "2/3", "1/3", 0.7861], ["Bi", "1a", 0, 0, 0.6736], ["As", "1b", "1/3", "2/3", 0.1763]]}}, "notes_on_the_results": {"notes": ["The values with spin–orbit coupling rest on a further run, with no atom moved. All the others leave it out. Its states at the Fermi level have no value with spin–orbit coupling, since the mesh of k-points doesn't resolve so few.", "With a gap as narrow as this crystal's, r²SCAN+rVV10 can put the wrong valley lowest, as it does in Ge.", "Through its 3 As, Sn1 shares corners with 6 Sn (Sn–As–Sn 102°). That count leaves out Rb and Bi.", "The formation energy is relative to bcc Rb, grey Sn, rhombohedral Bi and grey As.", "No moments survive from a start with parallel spins.", "The band gap is direct, at Γ.", "With spin–orbit coupling any gap is at most 0.04 eV."], "on_the_method": {"known_error": "On compounds with a large volume per atom in our tests, it missed measured formation enthalpies by 0.06 eV per atom and volumes by 1.7% on average. Its competing phases and elements may have used any of our builds. Put on one zero, their energies agreed within 0.13 meV per atom in nine of ten, but about one magnetic run in fifty ended in another state."}}, "run_times": {"relaxation_and_ground_state": ["The learned potential PET-MAD, first guess at the structure, which DFT may not use (6 atoms): 12 s on 4 vCPUs (AMD EPYC).", "r²SCAN+rVV10 single point, 4 runs (6 atoms): from 6 s (72 k-points, light settings) to 11 s (54 k-points, spin-polarised) on 4 vCPUs (Intel Xeon), summing to 36 s.", "r²SCAN+rVV10 relaxation (6 atoms, 144 k-points, 9 steps): 29 s on 4 vCPUs (Intel Xeon).", "r²SCAN+rVV10 relaxation (6 atoms, 225 k-points, 4 steps): 9 s on 16 vCPUs (Intel Xeon).", "r²SCAN+rVV10 single point with band energies, 2 runs (6 atoms, 144 k-points): 9 s (bands at 4 k-points) and 20 s (bands at 69 k-points) on 4 vCPUs (Intel Xeon).", "r²SCAN+rVV10+SOC single point with band energies (6 atoms, 72 k-points, bands at 7 k-points): 4 s on 16 vCPUs (AMD EPYC).", "r²SCAN+rVV10+SOC single point with density of states (6 atoms, 144 k-points, 1,152-point k-mesh for the density of states): 86 s on 16 vCPUs (Intel Xeon).", "Together these used 33 vCPU-minutes."]}}